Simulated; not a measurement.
{"formula": "CuZn3", "space_group": "Cmcm", "property": "electric field gradients and quadrupole couplings", "method": {"name": "r²SCAN", "program": "dft", "known_error": "In our tests on 74 crystals, 83 quadrupole couplings of various elements lay typically 10% from the measured ones, and within 25% four times in five, though small ones can be far off."}, "notes": ["The gradients are for atoms at rest. Vzz is the tensor's principal value of largest size. A coupling is the size of eQVzz/h, for the isotope's tabulated quadrupole moment Q (Stone, IAEA, INDC(NDS)-0833, 2021). A site's number counts its element's sites in the structure's order."], "caution": "Some of these results are doubtful; see the notes after them.", "structure": {"cell": {"a": 5.347, "b": 9.286, "c": 4.241}, "sites": [["Cu", "4c", 0, 0.0836, 0.25], ["Zn", "4c", 0, 0.584, 0.25], ["Zn", "8g", 0.2441, 0.8364, 0.25]], "relaxed_in": "r²SCAN", "starting_structure": "a calculated one from the Open Quantum Materials Database"}, "values": {"sites": {"Cu": {"Vzz_1e21_V_per_m2": 0.91, "asymmetry": 0.76, "Vzz_axis": "along a (towards a neighbouring Zn)", "isotope": "63Cu", "quadrupole_coupling_size_MHz": 4.83, "highest_NQR_line_MHz": 2.64}, "Zn1": {"Vzz_1e21_V_per_m2": -0.97, "asymmetry": 0.81, "isotope": "67Zn", "quadrupole_coupling_size_MHz": 2.86, "highest_NQR_line_MHz": 0.78}, "Zn2": {"Vzz_1e21_V_per_m2": 1.39, "asymmetry": 0.43, "isotope": "67Zn", "quadrupole_coupling_size_MHz": 4.09, "highest_NQR_line_MHz": 1.19}}}, "ground_state": {"method": "r²SCAN", "program": "dft", "energy_above_hull_meV_per_atom": 18, "magnetic_order": "none"}, "notes_on_the_results": {"notes": ["By Löwdin's projections, Cu's d orbitals hold 9.82 electrons, and dxy + dx²−y² − (dxz + dyz)/2 − dz² is 0.00, with z along the axis of Vzz. These counts move charge from anions to cations, so they compare only between sites with like neighbours, and to about 0.03 electron. A positive imbalance makes Vzz more positive, but uneven p orbitals, which aren't counted, often outweigh it.", "At Zn1 and Zn2, a coarser mesh of k-points may change the gradient by up to a quarter, or by 0.04 × 10²¹ V/m² where it is small.", "Where the asymmetry is near 1, Vzz's sign and axis say little.", "The remaining notes are on the crystal's structure and ground state.", "Another structure of this formula, one from the Materials Project in space group P6_3/mmc, lies 18 meV per atom below the crystal."]}, "run_times": {"this_property": ["r²SCAN single point with electric field gradients, 2 runs (8 atoms): 22 s (3,780 k-points) and 23 s (1,728 k-points) on 16 vCPUs (Intel Xeon).", "r²SCAN single point (8 atoms, 864 k-points): 58 s on 4 vCPUs (Intel Xeon).", "Together these used 16 vCPU-minutes."]}}